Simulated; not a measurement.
{"formula": "Mn3Co", "space_group": "Immm", "property": "relaxed structure and formation energy", "method": {"name": "r²SCAN", "program": "dft", "known_error": "On magnetic metals in our tests, it missed measured formation enthalpies by 0.08 eV per atom and volumes by 2% on average. Its competing phases and elements may have used any of our builds. Put on one zero, their energies agreed within 0.13 meV per atom in nine of ten, but about one magnetic run in fifty ended in another state."}, "notes": ["A learned potential took the relaxation's first steps, and DFT finished it. No distortion of lower symmetry was looked for, except any that an order of spins or orbitals brings, so the crystal may be unstable against one.", "The hull is built from a list of measured and predicted phases of these elements, in the same method. Most of those were relaxed by a learned potential and then loosely by DFT, which in a few left the potential's cell as it was.", "In our tests the cohesive energies of 22 transition metals missed by 0.4 eV per atom on average, and a compound carries its elements' errors in proportion.", "The states at the Fermi level are averaged over about 0.1 eV.", "A label such as Mn1 counts that element's sites, in the structure's order.", "The formation energy is relative to antiferromagnetic δ-Mn (lower in r²SCAN than its usual form) and ferromagnetic fcc Co (lower in r²SCAN than its usual form).", "r²SCAN puts the magnetic metals Cr, Fe and Co too low in energy beside many of their compounds, so one that has been made can seem unstable, most of all where that element is among its competing phases. In our tests, the formation energies of CoSb, Co₂P, Zr₂Co, HfCo₂, FeGe, FeSi and Cr₃Si lay about 0.1 to 0.2 eV per atom above measured ones, but those of Pt's alloys with Cr or Fe (CrPt₃, FePt, FePt₃ and Fe₃Pt) lay about as far below.", "r²SCAN can give a metal moments that are too large, or that the real one lacks, and can choose the wrong order.", "r²SCAN's large moments on Mn made several metals' volumes over 5% too large in our tests."], "caution": "Some of these results are doubtful; see the notes after them.", "values": {"formation_energy_eV_per_atom": -0.124, "energy_above_hull_meV_per_atom": 46, "cohesive_energy_eV_per_atom": 3.73, "band_gap_eV": 0.0, "states_at_fermi_level_per_eV_per_atom": 0.49, "unenhanced_sommerfeld_coefficient_mJ_per_K2_per_mol_of_atoms": 1.15, "density_g_per_cm3": 7.18, "volume_Å3_per_atom": 12.93, "magnetic_order": "antiferromagnetic", "kind_of_order_is_decided_in_this_method": true, "net_moment_μB_per_formula_unit": 0.0, "dimensions_of_bonding": 3, "is_polar": false, "nearest_neighbours_Å": {"Mn–Co": 2.53, "Mn–Mn": 2.57}, "neighbours": {"Mn1": "8 Mn (4 at 2.57 and 4 at 2.87 Å) and 4 Co at 2.58 Å", "Mn2": "4 Co (2 at 2.53 and 2 at 2.91 Å) and 8 Mn (2 at 2.57, 4 at 2.58 and 2 at 2.87 Å)", "Co": "12 Mn (4 at 2.53, 4 at 2.58 and 4 at 2.91 Å)"}, "shortest_distances_of_other_pairs_Å": {"Co–Co": 3.1}, "lowest_mixture_of_other_formulas": [{"formula": "Mn2Co", "space_group": "I4/mmm", "share_of_atoms": 0.75, "formation_energy_eV_per_atom": -0.227, "structure_is_from": "our own calculations"}, {"formula": "Mn", "share_of_atoms": 0.25}], "energy_above_that_mixture_meV_per_atom": 46}, "structure": {"cell": {"a": 3.097, "b": 4.117, "c": 8.114}, "sites": [["Mn", "2a", 0, 0, 0], ["Mn", "4j", 0.5, 0, 0.2535], ["Co", "2c", 0.5, 0.5, 0]], "relaxed_in": "r²SCAN", "before_relaxation": {"source": "a calculated one from the Alexandria database", "space_group": "Imm2", "cell": {"a": 2.464, "b": 7.925, "c": 4.329}, "sites": [["Mn", "2a", 0, 0, 0], ["Mn", "4d", 0, 0.2494, 0.3281], ["Co", "2b", 0, 0.5, 0.9979]]}}, "notes_on_the_results": {"notes": ["The crystal's relaxation moved far from the starting structure.", "The crystal's relaxation began in space group Imm2 with 4 atoms in the primitive cell, and ended within 0.03 Å of the higher symmetry of space group Immm.", "Another structure of this formula, one from the Materials Project in space group Cmcm, lies 18 meV per atom above the crystal."]}, "run_times": {"relaxation_and_ground_state": ["The learned potential PET-OMat, first guess at the structure, which DFT may not use (4 atoms): 11 s on 4 vCPUs (Intel Xeon).", "r²SCAN single point (4 atoms, 243 k-points, spin-polarised): 4.3 min on 4 vCPUs (Intel Xeon).", "r²SCAN relaxation, 7 runs (spin-polarised): from 13 s (4 atoms, 16×16×16 k-mesh, 5 steps) to 55 s (4 atoms, 960 k-points, 23 steps) on 16 vCPUs, summing to 3.2 min.", "r²SCAN single point, 27 runs (spin-polarised, light settings): from 5 s (4 atoms, 1,024 k-points) to 53 s (4 atoms, 1,080 k-points) on 4 vCPUs, summing to 10 min.", "r²SCAN single point (8 atoms, 864 k-points, spin-polarised): 13 s on 16 vCPUs (Intel Xeon).", "r²SCAN single point with band energies (8 atoms, 864 k-points, bands at 366 k-points, spin-polarised): 30 s on 16 vCPUs (Intel Xeon).", "Together these used 2.0 vCPU-hours."]}}